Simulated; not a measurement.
{"formula": "Sc2IrGa3", "space_group": "Fmmm", "property": "optical response and colour of a metal", "method": {"name": "r²SCAN", "program": "dft", "known_error": "In our tests on 21 metals, its reflectance near 633 nm missed the measured one by 4 percentage points in the median, but by 19 to 28 in copper, TiN and AuAl₂, and in an earlier test by 38 in VN."}, "notes": ["The spectrum is that of independent particles, without local fields or spin–orbit coupling. The free electrons' damping isn't calculated, but taken as 0.1 eV. The transitions between bands are smeared by 0.1 eV, and their lifetimes, which would smooth peaks and dips, are left out.", "A reflectance is a flat surface's at normal incidence, and the colour is that of its mirror reflection in daylight. They and ε are means over polarisations. The film is free-standing and has that mean ε, and the sunlight is AM1.5G. The sphere is far smaller than the wavelength, and a value for a range is a mean over photon energy.", "The lowest plasmon is taken as the first energy at which ε₁ rises through zero with an ε₂ under 2, or under 5 if that zero is sharp. The strongest peak of energy loss can lie far higher. Over 8 eV ε₁ often grazes zero, so the plasmon can be many eV wide, and another zero could have counted. Its energy hasn't been tested against measurement."], "structure": {"cell": {"a": 6.353, "b": 8.686, "c": 14.927}, "sites": [["Sc", "8f", 0.25, 0.25, 0.25], ["Sc", "8g", 0.2418, 0, 0], ["Ir", "8i", 0, 0, 0.162], ["Ga", "8i", 0, 0, 0.3305], ["Ga", "16m", 0, 0.2494, 0.4166]], "relaxed_in": "r²SCAN", "starting_structure": "a calculated one from the Alexandria database"}, "values": {"unscreened_plasma_energy_of_free_electrons_eV": 3.86, "least_unscreened_plasma_energy_over_polarisations_eV": 3.3, "polarisation_of_plasmon_and_onset": "along a", "lowest_plasmon_eV": 14.23, "interband_onset_eV": null, "reflectance_percent": {"450 nm": 52, "550 nm": 55, "633 nm": 54, "650 nm": 53}, "permittivity_at_633_nm": {"ε1": 4.6, "ε2": 23}, "interband_ε2": {"0.5 eV": 47, "0.75 eV": 34, "1 eV": 26, "1.25 eV": 24, "1.5 eV": 22, "2 eV": 23, "3 eV": 16, "5 eV": 11}, "colour_CIELAB": {"L*": 79, "a*": -1, "b*": 2, "C*": 2}, "sunlight_absorbed_by_an_opaque_piece_percent": 44, "daylight_through_a_10_nm_film_percent": 21, "width_of_hyperbolic_range_eV": 0.0, "absorption_of_a_small_sphere_in_water_um2_per_um3": {"400 to 700 nm": 13, "700 to 1350 nm": 5.1}, "mean_interband_ε2_from_800_to_2500_nm": 29}, "ground_state": {"method": "r²SCAN", "program": "dft", "energy_above_hull_meV_per_atom": 71, "magnetic_order": "none"}, "notes_on_the_results": {"notes": ["The free electrons' plasma energy is 3.86 eV (4.7 along a, 3.5 along b and 3.3 along c). The plasmon is given for light polarised along a, where the crystal conducts best. That polarisation's ε₁ first rises through zero at 1.80 eV, but with an ε₂ of 23 that is too damped to count as a plasmon. The lowest zero that is sharp, or has little loss, is the plasmon at 14.23 eV.", "For light polarised along a, the ε₂ of the transitions between bands is already over 1 at 0.3 eV, the lowest energy that is looked at, so no onset is given. A clear window, in which it stays under 1 just above the plasmon, is looked for only where the plasmon lies under 5 eV.", "At 633 nm, by axis, ε is −1.9 + 25i along a, 12 + 20i along b and 4.1 + 23i along c. Depending on the polarisation, it reflects 59% along a, 49% along b and 53% along c, a contrast of 10 points.", "The absorption of a small sphere of it in water has no strong, clear peak between 0.5 and 5 eV, but rises to 49 μm² per μm³ by 5 eV. The sphere's plasmon needs ε₁ near −3.5 and a small ε₂.", "From 1.86 eV to 3.31 eV, ε₁ is negative for one polarisation and positive for another, and that is the widest of several such stretches. But to count as hyperbolic it has to be larger in size than ε₂ in both, and no such range is 0.05 eV wide. Within that stretch it comes nearest at 2.25 eV, where ε is −6.5 + 19i along a, 7.4 + 22i along b and 2.3 + 22i along c.", "The remaining notes are on the crystal's structure and ground state.", "Another structure of this formula, one from OQMD in space group P6_3/mmc, lies 46 meV per atom below the crystal."]}, "run_times": {"this_property": ["r²SCAN single point with independent-particle optics (12 atoms, 300 k-points, 150-point k-mesh for the optics, 172 bands, k·p interpolation between the k-points): 2.0 min on 4 vCPUs (Intel Xeon)."]}}